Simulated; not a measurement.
{"formula": "CaNi2Ga9", "space_group": "P6/mmm", "property": "relaxed structure and formation energy", "method": {"name": "r²SCAN", "program": "dft", "known_error": "On alloys and other crystals with few anions or none in our tests, it missed measured formation enthalpies by 0.05 eV per atom and volumes by 1.5% on average. Its competing phases and elements may have used any of our builds. Put on one zero, their energies agreed within 0.13 meV per atom in nine of ten, but about one magnetic run in fifty ended in another state."}, "notes": ["A learned potential took the relaxation's first steps, and DFT finished it. No distortion of lower symmetry was looked for, except any that an order of spins or orbitals brings, so the crystal may be unstable against one.", "The hull is built from a list of measured and predicted phases of these elements, in the same method. Most of those were relaxed by a learned potential and then loosely by DFT, which in a few left the potential's cell as it was.", "In our tests the cohesive energies of 22 transition metals missed by 0.4 eV per atom on average, and a compound carries its elements' errors in proportion.", "The states at the Fermi level are averaged over about 0.1 eV.", "A label such as Ga1 counts that element's sites, in the structure's order.", "The formation energy is relative to fcc Ca, ferromagnetic fcc Ni and α-Ga.", "Our list of phases has no other structure of this formula, so none was compared."], "structure": {"cell": {"a": 7.852, "c": 3.845}, "sites": [["Ca", "1a", 0, 0, 0], ["Ni", "2c", "1/3", "2/3", 0], ["Ga", "3f", 0.5, 0, 0], ["Ga", "6m", 0.2048, 0.4096, 0.5]], "relaxed_in": "r²SCAN", "before_relaxation": {"source": "a calculated one from the Alexandria database", "space_group": "P6/mmm", "cell": {"a": 7.983, "c": 3.883}, "sites": [["Ca", "1a", 0, 0, 0], ["Ni", "2c", "1/3", "2/3", 0], ["Ga", "3f", 0.5, 0, 0], ["Ga", "6m", 0.2048, 0.4096, 0.5]]}}, "values": {"formation_energy_eV_per_atom": -0.271, "energy_above_hull_meV_per_atom": 93, "cohesive_energy_eV_per_atom": 3.35, "band_gap_eV": 0.0, "states_at_fermi_level_per_eV_per_atom": 0.36, "unenhanced_sommerfeld_coefficient_mJ_per_K2_per_mol_of_atoms": 0.85, "density_g_per_cm3": 6.35, "volume_Å3_per_atom": 17.11, "magnetic_order": "none", "dimensions_of_bonding": 3, "is_polar": false, "nearest_neighbours_Å": {"Ni–Ga": 2.27, "Ca–Ga": 3.38}, "neighbours": {"Ca": "12 Ga at 3.38 Å and 2 Ca at 3.84 Å", "Ni": "9 Ga (3 at 2.27 and 6 at 2.60 Å) [tricapped trigonal prism]", "Ga1": "2 Ni at 2.27 Å (180° apart) and 8 Ga at 2.82 Å", "Ga2": "2 Ni at 2.60 Å, 8 Ga (2 at 2.79, 4 at 2.82 and 2 at 3.03 Å) and 2 Ca at 3.38 Å"}, "shortest_distances_of_other_pairs_Å": {"Ni–Ni": 3.84}, "lowest_mixture_of_other_formulas": [{"formula": "Ni3Ga7", "space_group": "R-3m", "share_of_atoms": 0.556, "formation_energy_eV_per_atom": -0.337, "structure_is_from": "our own calculations"}, {"formula": "CaGa4", "space_group": "I4/mmm", "share_of_atoms": 0.417, "formation_energy_eV_per_atom": -0.422, "structure_is_from": "the Materials Project"}, {"formula": "Ga", "share_of_atoms": 0.028}], "energy_above_that_mixture_meV_per_atom": 93}, "notes_on_the_results": {"notes": ["No lower state came from starting with parallel or opposed spins."]}, "run_times": {"relaxation_and_ground_state": ["The learned potential PET-OMat, first guess at the structure, which DFT may not use (12 atoms): 8 s on 4 vCPUs (Intel Xeon).", "r²SCAN single point, 9 runs (12 atoms): from 12 s (225 k-points, light settings) to 33 s (225 k-points, spin-polarised, light settings) on 4 vCPUs (Intel Xeon), summing to 3.6 min.", "r²SCAN single point, 3 runs (24 atoms, spin-polarised, light settings): from 7 s (5×5×5 k-mesh) to 15 s (162 k-points) on 16 vCPUs (AMD EPYC), summing to 32 s.", "r²SCAN relaxation, 2 runs (12 atoms): 9 s (250 k-points, 5 steps) and 12 s (637 k-points, 4 steps) on 16 vCPUs (AMD EPYC).", "r²SCAN single point with band energies (12 atoms, 250 k-points, bands at 128 k-points): 7 s on 16 vCPUs (AMD EPYC).", "Together these used 31 vCPU-minutes."]}}